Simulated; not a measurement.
{"formula": "Ca2MgO3", "space_group": "P-3m1", "property": "point defect", "of": {"defect": "interstitial Mg"}, "method": {"name": "r²SCAN supercell at one k-point, searched from several starting structures in PBEsol, corrected for its size, and set against HSE06's band edges", "program": "VASP 6.6.1, with our DFT code for the band edges and the permittivity, and pydefect 0.10.1 for the correction", "known_error": "This sort of defect wasn't checked systematically, but donors' levels deeper than 0.1 eV were 0.4 eV from measured ones on average, and anion vacancies' 0.6 eV; formation energies were 0.5 eV off for Schottky and Frenkel pairs, nearly all in halides, and a like calculation of neutral oxygen vacancies was 0.8 eV off."}, "notes": ["Charges from +2 to 0 were calculated, in a supercell of 54 atoms whose images lie 9.8 Å apart. There, at one mean-value k-point, away from Γ, VASP relaxed six defect structures with PBEsol, and then, with r²SCAN, the best at each charge that the defect held. A relaxation stops, often at its first step in the second functional, once it is predicted to gain under 4 meV more in the first or 8 meV in the second, and that gain is counted. One that runs out of steps may have up to 50 meV left. The size correction (after Kumagai and Oba) uses a static permittivity of 13.2 to 13.9 by axis.", "Only its likeliest places were calculated, so a lower one may have been missed. Only the nearest neighbours are listed, so longer bonds may be left out. HSE06 often makes so wide a gap too narrow, by a few tenths of an eV or, in the widest, by over 2 eV, so levels may lie further from one edge or both than is given, and one just inside the true gap may be missed. The edges' error also passes into the formation energies of charged states, and of those with a shallow or localised carrier.", "The remaining notes are on the crystal's structure and ground state.", "The gap in r²SCAN is typically 20 to 30% too narrow, by our tests."], "caution": "Some of these results are doubtful; see the notes after them.", "values": {"host_band_gap_eV": 5.73, "stable_charges": [2, 1], "further_charges_may_be_stable": true, "transition_levels": [{"charges": "+2/+1", "above_valence_band_eV": null, "below_conduction_band_eV": null}], "formation_energy_with_fermi_level_at_valence_band_top_eV": {"+2": -3.73, "+1": null}, "formation_energy_with_fermi_level_in_mid_gap_eV": 2.01, "growth_for_these_energies": {"favours_the_defect": "most", "chemical_potentials_from_elements_at_0_K_eV": {"Mg": 0.0}, "in_equilibrium_with": ["the phases into which the crystal would decompose, in its place", "elemental Mg"]}, "opposite_growth": {"chemical_potentials_from_elements_at_0_K_eV": {"Mg": -4.85}, "in_equilibrium_with": ["the phases into which the crystal would decompose, in its place", "O₂ gas at 1000 K and 1 bar", "solid MgO from the Materials Project"], "adds_to_formation_energy_eV": 4.85}, "unpaired_electrons": {"+2": 0, "+1": 1}}, "structure": {"cell": {"a": 3.257, "c": 7.999}, "sites": [["Ca", "2d", "1/3", "2/3", 0.323], ["Mg", "1a", 0, 0, 0], ["O", "1b", 0, 0, 0.5], ["O", "2d", "1/3", "2/3", 0.8536]], "relaxed_in": "r²SCAN", "starting_structure": "a calculated one from the Open Quantum Materials Database"}, "ground_state": {"method": "r²SCAN", "program": "our DFT code", "energy_above_hull_meV_per_atom": 80, "magnetic_order": "none"}, "notes_on_the_results": {"notes": ["Aligned by the mean electrostatic potential, HSE06's valence-band top lies 0.76 eV below r²SCAN's, and its conduction-band bottom 0.38 eV above r²SCAN's, whose gap is 4.59 eV with the supercell's settings. Unless it is said below, a deep level stays put while those edges move, so its depth changes by that edge's shift.", "It isn't known whether the defect can turn negative.", "At a charge of +2, it has 4 O at 1.83 to 1.91 Å. At a charge of +1 the defect has the localised electron. 34% of its orbital is on one Ca, with 40% in all on three more Ca nearby. The first Ca's 6 bonds to O, of 2.19 to 2.56 Å, lengthen by between 0.02 and 0.13 Å.", "These energies put the crystal 80 meV per atom above its competing phases of other formulas, so it is taken as level with them, which narrows the chemical potentials' range or fixes them.", "The following capture's numbers are only for information, and aren't settled, since the energy of one of its two charges isn't. At a charge of +1 the defect can capture a hole from the valence-band top, which frees 4.99 eV. The atoms then move, by 1.8 amu^½ Å in mass-weighted distance, and give 1.30 eV to phonons, so the emission peaks at 3.70 eV. Of that relaxation, 0.47 eV is the correction for the cell's size, mostly for the ions' polarisation beyond it. The motion and its forces are only those within the cell. By the forces that set off that motion, the phonons' mean energy is 56 meV, and so the Huang–Rhys factor is 23. That makes the band 0.64 eV wide at half its height in the cold, and 0.71 eV at 300 K. The two states' parabolas cross 2.6 eV up, which is the classical barrier to capture without light. Any error in HSE06's gap passes into these energies.", "At a charge of +1 the electron is loosely trapped. In our tests such ones came out up to 1.1 eV deeper than in HSE06, so that charge's energy and levels aren't settled. Whether a charge more negative than +1 is stable isn't known, since that turns on an energy that this method can't give.", "These numbers aren't settled, and are only for information. With the Fermi level at the valence-band top, the formation energy came out at 1.27 eV at a charge of +1 and 6.95 eV or less at 0. A bound isn't a run's energy, but that of the next charge with a weakly bound carrier added. A localised carrier's energy is from an orbital of the distorted cell without it, and moves with its band edge from r²SCAN to HSE06. Counted from the valence-band top, the runs put the level (+2/+1) at 4.99 eV.", "O₂ is taken as no richer than at 1000 K and 1 bar, and all else is at 0 K. With the Fermi level less than 1.86 eV above the valence-band top its energy is below zero, so it would form until it had pushed the Fermi level back. No growth is in equilibrium with so unstable a crystal. Its own atoms' chemical potentials are on average 0.08 eV higher than those that are used, and one element's may be many times that, which would shift the formation energies, but not the levels."]}, "run_times": {"this_property": ["Our DFT code, r²SCAN single point (6 atoms, 144 k-points): 2 s on 4 vCPUs (Intel Xeon 6975P-C).", "Our DFT code, HSE06 single point with band energies (6 atoms, 72 k-points, bands at 1 k-point): 7 s on 16 vCPUs (AMD EPYC).", "Our DFT code, r²SCAN single point with band energies (6 atoms, 243 k-points, bands at 4 k-points): 4 s on 4 vCPUs (Intel Xeon 6975P-C).", "Our DFT code, r²SCAN DFPT Γ-point phonons, permittivity and Born charges with their ground state (6 atoms, 144 k-points, further k-points of its own for the field's response): 19 s on 4 vCPUs (AMD EPYC).", "pydefect, finite-size charge corrections, 8 runs: 2 to 3 s each on 4 vCPUs (AMD EPYC), summing to 17 s.", "Its runs, timed or not, include those on the perfect crystal, and any on an element, but not those behind its hull of competing phases."]}}